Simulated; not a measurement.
{"formula": "Na3Y(CO3)3", "space_group": "Ama2", "property": "surface energy and band edges", "of": {"face": "(1 1 1)", "terminations": ["O, with O at 0.10 Å and Na at 0.67 Å beneath it as cut", "3 O, with Na at 0.26 Å beneath it as cut"]}, "method": {"name": "r²SCAN on a slab", "program": "dft"}, "notes": ["The cut breaks 20.2 Na–O (2.27 to 3.01 Å) and 4.0 Y–O (2.37 to 2.40 Å) bonds per nm², for the two new faces together.", "The slab's two sides differ, so its energy and stress are their means, and any pair of numbers is in the order of the terminations.", "The slab is bare and stoichiometric. A learned potential (PET-OMat) chose its cut.", "The remaining notes are on the crystal's structure and ground state.", "The gap in r²SCAN is typically 20 to 30% too narrow, by our tests."], "caution": "Some of these results are doubtful; see the notes after them.", "structure": {"cell": {"a": 9.85, "b": 10.883, "c": 7.03}, "sites": [["Na", "4a", 0, 0, 0], ["Na", "4b", 0.25, 0.0189, 0.3154], ["Na", "4b", 0.25, 0.2967, 0.4292], ["Y", "4b", 0.25, 0.2281, 0.9279], ["C", "4b", 0.25, 0.0129, 0.7019], ["C", "8c", 0.0016, 0.293, 0.7553], ["O", "4b", 0.25, 0.0116, 0.888], ["O", "4b", 0.25, 0.1183, 0.6208], ["O", "4b", 0.25, 0.4126, 0.1079], ["O", "8c", 0.0135, 0.191, 0.8434], ["O", "8c", 0.1099, 0.3586, 0.732], ["O", "8c", 0.1139, 0.1686, 0.1957]], "relaxed_in": "r²SCAN", "starting_structure": "a measured one from the Crystallography Open Database", "slab": {"atoms": 128, "thickness_A": 20.3, "surface_cell": {"a": 6.48, "b": 11.79, "gamma": 76.9}}}, "values": {"mean_surface_energy_J_per_m2": null, "ionisation_energy_eV": null, "electron_affinity_eV": null}, "ground_state": {"method": "r²SCAN", "program": "dft", "energy_above_hull_meV_per_atom": 0, "magnetic_order": "none"}, "notes_on_the_results": {"notes": ["As cut, the slab has an electric field inside, from a polar cut or from charge that passes between its sides, and it wasn't relaxed. Another termination of this face needn't have one. Such a field tilts a slab's levels, and makes its energy depend on its thickness. So its figures are unreliable, and none is given as a value."], "on_the_method": {"known_error": "None applies, since it gives no value."}}, "run_times": {"this_property": ["The learned potential PET-OMat, first guess at the structure, which DFT may not use (32 atoms): 13 s on 4 vCPUs (AMD EPYC).", "The learned potential PET-OMat, screening and relaxations of candidate slabs, 5 runs (at most 128 atoms): from 2.8 min (1 face) to 14 min (12 faces) on 16 vCPUs, summing to 32 min.", "r²SCAN single point, 10 runs: from 15 s (64 atoms, 4 k-points, cell with vacuum) to 9.4 min (128 atoms, 45 k-points, cell with vacuum) on 16 vCPUs (Intel Xeon), summing to 29 min.", "r²SCAN single point, 5 runs (32 atoms): from 29 s (45 k-points) to 53 s (56 k-points) on 4 vCPUs (Intel Xeon), summing to 3.2 min.", "r²SCAN relaxation in a fixed cell, 2 runs (6 k-points, cell with vacuum, 6 steps): 49 s (64 atoms) and 85 s (96 atoms) on 16 vCPUs (Intel Xeon).", "r²SCAN single point with band energies (96 atoms, 9 k-points, bands at 14 k-points, cell with vacuum): 1.8 min on 16 vCPUs (Intel Xeon).", "r²SCAN single point with band energies, 2 runs (32 atoms, bands at 1 k-point): 16 s (18 k-points) and 17 s (24 k-points) on 4 vCPUs (Intel Xeon).", "HSE06 single point with band energies (32 atoms, 18 k-points, bands at 4 k-points): 47 s on 16 vCPUs (Intel Xeon).", "HSE06 single point (64 atoms, 4 k-points, cell with vacuum): 81 s on 16 vCPUs (Intel Xeon).", "Together these used 18 vCPU-hours.", "These runs were for 5 cuts of its faces together."]}}